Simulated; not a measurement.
{"formula": "SiO2", "space_group": "C2/m", "property": "phonon spectrum", "method": {"name": "harmonic phonons by finite displacements in r²SCAN", "program": "Our DFT code for the forces and phonopy 4.13 for the interpolation, with our own scripts for the force constants and sums", "known_error": "In our tests of r²SCAN, 11 of 136 crystals with a measured structure had an imaginary mode, and in 7 crystals whose lowest mode was at 20i to 73i cm⁻¹, VASP's lay within 9 cm⁻¹ of it."}, "notes": ["The force constants are from frozen waves at 6 distinct wavevectors, on a superlattice that is at least 10 Å across.", "The LO–TO splitting is from Born charges and ε∞ found by perturbation theory in our DFT code with r²SCAN.", "The optical frequencies at Γ are without the shift of the longitudinal modes.", "The zone's boundary is listed only where a wave doubles the cell.", "The dispersion's lines are in the reciprocal axes of the conventional cell, and run from Γ up to the wave that doubles the primitive cell. A point with * is interpolated, which is least sure for the lowest branches, and can make a real mode imaginary. At ζ = 0 the longitudinal modes have their shift for that direction. Only the lowest and the highest modes are listed, and … stands for the rest.", "A negative frequency is an imaginary one.", "Wavevectors q are in the reciprocal axes of the conventional cell.", "The remaining notes are on the crystal's structure and ground state.", "The gap in r²SCAN is typically 20 to 30% too narrow, by our tests."], "caution": "Some of these results are doubtful; see the notes after them.", "structure": {"cell": {"a": 25.584, "b": 5.234, "c": 12.194, "beta": 108.96}, "sites": [["Si", "4i", 0.0638, 0, 0.4121], ["Si", "4i", 0.0684, 0, 0.6682], ["Si", "4i", 0.2827, 0, 0.7199], ["Si", "4i", 0.2826, 0, 0.9821], ["Si", "4i", 0.2877, 0, 0.3604], ["Si", "4i", 0.3698, 0, 0.2143], ["Si", "4i", 0.376, 0, 0.6169], ["O", "4e", 0.25, 0.25, 0], ["O", "4i", 0.0024, 0, 0.6327], ["O", "4i", 0.0866, 0, 0.5526], ["O", "4i", 0.2872, 0, 0.8541], ["O", "4i", 0.3187, 0, 0.2646], ["O", "4i", 0.3322, 0, 0.488], ["O", "4i", 0.3444, 0, 0.0747], ["O", "4i", 0.3442, 0, 0.7113], ["O", "8j", 0.0855, 0.2504, 0.3641], ["O", "8j", 0.0926, 0.2503, 0.7436], ["O", "8j", 0.2497, 0.2503, 0.3446]], "relaxed_in": "r²SCAN", "starting_structure": "a calculated one from the Materials Project"}, "values": {"has_imaginary_modes": true, "most_imaginary_frequency_cm-1": -66, "most_imaginary_at": "Γ", "highest_frequency_cm-1": 1280, "optical_frequencies_at_gamma_cm-1": [-66, -56, -53, -41, -39, -36, -34, 35, 36, 68, 83, 90, 93, 106, 122, 128, 146, 160, 161, 164, 171, 182, 183, 187, 200, 230, 236, 237, 244, 249, 265, 269, 279, 298, 300, 302, 305, 311, 317, 331, 339, 341, 343, 345, 348, 366, 369, 371, 390, 391, 392, 396, 401, 406, 407, 408, 413, 415, 416, 423, 425, 425, 426, 430, 437, 438, 448, 451, 505, 512, 547, 555, 560, 560, 627, 649, 674, 730, 736, 758, 759, 771, 773, 777, 777, 779, 781, 783, 792, 792, 795, 802, 806, 806, 821, 1071, 1074, 1090, 1097, 1104, 1106, 1107, 1107, 1107, 1107, 1117, 1117, 1124, 1126, 1129, 1187, 1188, 1198, 1200, 1206, 1214, 1218, 1234, 1249, 1251, 1252, 1264, 1269], "highest_longitudinal_frequency_at_gamma_cm-1": 1280, "frequencies_at_zone_boundary_cm-1": {"q = (1, 0, 0)": [-62, -57, -49, -46, -44, -32, -27, 12, 46, 54, 63, 80, 81, 82, 95, 95, 108, 112, 121, 125, 136, 157, 157, 165, 168, 171, 190, 203, 225, 236, 241, 246, 261, 274, 277, 285, 299, 299, 300, 306, 311, 322, 322, 324, 342, 345, 350, 358, 359, 370, 370, 383, 391, 392, 394, 402, 408, 408, 409, 413, 418, 421, 421, 426, 428, 430, 432, 432, 437, 448, 498, 500, 526, 545, 551, 557, 569, 611, 666, 686, 709, 745, 759, 760, 771, 773, 778, 781, 781, 781, 782, 790, 791, 794, 795, 804, 818, 819, 1070, 1077, 1087, 1096, 1107, 1107, 1107, 1107, 1111, 1117, 1117, 1119, 1126, 1127, 1187, 1189, 1192, 1199, 1206, 1214, 1219, 1219, 1241, 1244, 1254, 1262, 1270, 1278], "q = (1, 0, 1/2)": [-61, -52, -51, -47, -42, -31, -25, 6, 28, 53, 56, 68, 79, 81, 88, 95, 106, 119, 119, 121, 149, 153, 169, 179, 180, 182, 189, 201, 204, 229, 243, 246, 260, 280, 283, 290, 290, 291, 292, 299, 302, 324, 326, 335, 339, 349, 352, 355, 361, 370, 382, 385, 386, 393, 403, 403, 407, 411, 413, 414, 415, 415, 418, 425, 430, 430, 434, 435, 438, 446, 467, 514, 518, 528, 559, 570, 580, 618, 642, 687, 733, 743, 755, 759, 761, 771, 778, 779, 781, 783, 789, 791, 793, 794, 797, 804, 812, 820, 1078, 1079, 1087, 1091, 1107, 1107, 1107, 1107, 1109, 1117, 1117, 1122, 1126, 1128, 1174, 1186, 1192, 1203, 1208, 1208, 1215, 1230, 1237, 1251, 1258, 1261, 1262, 1278], "q = (0, 0, 1/2)": [-61, -56, -55, -45, -40, -36, -30, -29, 37, 44, 46, 53, 70, 82, 90, 95, 105, 116, 123, 131, 142, 153, 165, 173, 187, 194, 208, 216, 220, 231, 232, 238, 259, 260, 272, 275, 279, 297, 303, 307, 314, 320, 325, 338, 346, 346, 350, 358, 367, 371, 380, 382, 383, 391, 402, 402, 405, 407, 413, 414, 416, 421, 422, 423, 429, 430, 434, 435, 443, 447, 468, 486, 522, 544, 560, 563, 579, 629, 645, 686, 711, 748, 757, 759, 771, 773, 773, 777, 781, 783, 790, 792, 792, 795, 800, 806, 806, 819, 1076, 1086, 1095, 1101, 1104, 1107, 1107, 1107, 1107, 1107, 1117, 1117, 1124, 1126, 1174, 1183, 1191, 1195, 1208, 1214, 1221, 1232, 1235, 1248, 1257, 1263, 1265, 1275], "q = (1/2, 1/2, 0)": [-27, -18, 35, 52, 59, 68, 82, 82, 89, 98, 113, 126, 138, 140, 150, 153, 172, 190, 190, 193, 196, 208, 222, 225, 247, 249, 258, 271, 276, 276, 279, 282, 286, 289, 295, 296, 300, 306, 312, 314, 314, 316, 320, 323, 328, 328, 329, 332, 332, 347, 348, 351, 374, 377, 384, 385, 395, 402, 406, 406, 408, 412, 414, 425, 430, 434, 436, 444, 447, 448, 481, 515, 516, 570, 571, 580, 588, 598, 625, 656, 657, 675, 686, 692, 775, 775, 778, 782, 786, 788, 788, 793, 793, 799, 808, 809, 817, 819, 1074, 1075, 1075, 1080, 1092, 1092, 1109, 1109, 1121, 1122, 1123, 1123, 1131, 1131, 1212, 1213, 1215, 1218, 1221, 1221, 1235, 1235, 1239, 1246, 1248, 1258, 1260, 1261], "q = (1/2, 1/2, 1/2)": [11, 34, 50, 54, 58, 64, 78, 80, 93, 101, 106, 115, 127, 139, 158, 165, 170, 170, 183, 198, 210, 212, 219, 224, 241, 256, 260, 268, 273, 273, 276, 283, 288, 290, 294, 296, 300, 303, 305, 312, 322, 323, 325, 325, 327, 328, 328, 338, 340, 344, 348, 354, 367, 369, 385, 392, 398, 400, 401, 402, 403, 417, 418, 421, 423, 424, 434, 444, 454, 455, 486, 518, 527, 548, 554, 597, 607, 617, 626, 627, 627, 686, 702, 705, 764, 765, 777, 780, 783, 791, 791, 796, 796, 801, 809, 811, 816, 817, 1075, 1075, 1075, 1080, 1092, 1092, 1109, 1109, 1121, 1122, 1123, 1123, 1131, 1131, 1212, 1213, 1217, 1218, 1218, 1222, 1233, 1234, 1241, 1246, 1249, 1259, 1260, 1260]}, "dispersion_cm-1": {"(ζ, 0, 0)": {"ζ = 0": [-66, -56, -53, -41, -39, -36, -34, 0, 0, 0, 35, 36, 68, 83, 90, 93, 106, "…", 1251, 1252, 1264, 1267, 1280], "ζ = 1/2*": [-61, -55, -52, -46, -41, -32, -31, 18, 30, 43, 45, 51, 71, 83, 88, "…", 1248, 1253, 1263, 1268, 1279], "ζ = 1": [-62, -57, -49, -46, -44, -32, -27, 12, 46, 54, 63, 80, 81, 82, 95, "…", 1244, 1254, 1262, 1270, 1278]}, "(0, ζ, 0)": {"ζ = 0": [-66, -56, -53, -41, -39, -36, -34, 0, 0, 0, 35, 36, 68, 83, 90, 93, 106, "…", 1251, 1252, 1260, 1264, 1269], "ζ = 1/2*": [-14, 33, 41, 42, 53, 56, 74, 80, 93, 107, 114, 122, 133, 136, 153, "…", 1244, 1249, 1259, 1260, 1261], "ζ = 1": [-62, -57, -49, -46, -44, -32, -27, 12, 46, 54, 63, 80, 81, 82, 95, "…", 1244, 1254, 1262, 1270, 1278]}, "(0, 0, ζ)": {"ζ = 0": [-66, -56, -53, -41, -39, -36, -34, 0, 0, 0, 35, 36, 68, 83, 90, 93, 106, "…", 1249, 1251, 1264, 1265, 1274], "ζ = 1/4*": [-63, -57, -54, -42, -40, -36, -34, -13, 29, 30, 30, 42, 72, 82, 85, "…", 1248, 1255, 1263, 1266, 1275], "ζ = 1/2": [-61, -56, -55, -45, -40, -36, -30, -29, 37, 44, 46, 53, 70, 82, 90, "…", 1248, 1257, 1263, 1265, 1275]}}, "density_of_states": {"bin_width_cm-1": 100, "percent_of_modes": [7, 10, 11, 14, 12, 5, 3, 10, 4, 0, 4, 8, 10], "percent_imaginary": 1.5}, "mean_frequency_cm-1": null, "zero_point_energy_meV_per_atom": null, "vibrational_entropy_J_per_K_mol_atoms": null, "isochoric_heat_capacity_J_per_K_mol_atoms": null}, "measured": ["Measured on SiO2 (P42/mnm): highest zone-centre phonon 966.2 cm⁻¹ (Raman).", "Measured on SiO2 (rutile (stishovite), P42/mnm): highest zone-centre phonon 967 cm⁻¹ (Raman scattering)."], "ground_state": {"method": "r²SCAN", "program": "our DFT code", "energy_above_hull_meV_per_atom": 19, "magnetic_order": "none"}, "notes_on_the_results": {"notes": ["There are imaginary modes at 5 of the 6 wavevectors that were calculated. The lowest calculated mode is 66i cm⁻¹ at Γ. It has 98% of its kinetic energy on O. O moves furthest. So the crystal would distort at 0 K, unless zero-point motion prevents it. Heat can make such a structure stable, which harmonic phonons can't show.", "The sums over the modes don't count as values, since they need every mode to be real. With every imaginary mode, which is 1.5% of all, taken as a real one of the same size, the sums over the zone give a mean frequency of 561 cm⁻¹, a zero-point energy of 104.3 meV per atom, and at 298 K an entropy of 15.6 and a heat capacity of 14.9 J/(K·mol of atoms). The lowest gap in the spectrum runs from 822 to 1070 cm⁻¹.", "The remaining notes are on the crystal's structure and ground state.", "The crystal lies 19 meV per atom above another structure of this formula, a measured one (COD 9005017) in space group P3_221."]}, "run_times": {"this_property": ["Our DFT code, r²SCAN single point, 327 runs: from 7 s (42 atoms, 24 k-points) to 1.7 min (84 atoms, 12 k-points) on 16 vCPUs, summing to 2.7 h.", "Our DFT code, r²SCAN DFPT permittivity and Born charges with their ground state (42 atoms, 15 k-points, further k-points of its own for the field's response): 36 s on 16 vCPUs (Intel Xeon).", "phonopy, phonon spectrum and thermal properties from given force constants (42 atoms): 50 s on 4 vCPUs (Intel Xeon).", "phonopy, phonon density of states from given force constants (42 atoms): 13 s on 4 vCPUs (Intel Xeon).", "phonopy, phonon dispersion from given force constants (42 atoms): 3 s on 4 vCPUs (Intel Xeon).", "Together these used 44 vCPU-hours."]}}